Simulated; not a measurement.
{"formula": "Rb3OCl", "space_group": "Pnma", "property": "Bader charges", "method": {"name": "r²SCAN+rVV10, with Bader's analysis of the density", "program": "our DFT code", "known_error": "In our tests on over 100 crystals, our DFT code's and VASP's mean charges of an element differed by 0.01 e in the median, and by about 0.3 e at most, in perchlorates, where our DFT code's match a calculation with all the electrons."}, "notes": ["A Bader charge is not an oxidation state: in a salt it's usually smaller, and in an alloy it also counts how the atoms share the space.", "Our own script averages the atoms' charges, and gives any maximum of the density on a bond between two like atoms of a non-metal or metalloid to those atoms.", "The remaining notes are on the crystal's structure and ground state.", "The gap in r²SCAN+rVV10 is typically 20 to 30% too narrow, by our tests."], "caution": "The crystal's structure or ground state is in some doubt; see the notes after the results.", "values": {"mean_charges_e": {"Rb": 0.78, "O": -1.49, "Cl": -0.86}, "mean_basin_volumes_Å3": {"Rb": 28.2, "O": 21.4, "Cl": 36.3}}, "structure": {"cell": {"a": 8.578, "b": 4.293, "c": 15.475}, "sites": [["Rb", "4c", 0.0227, 0.25, 0.0972], ["Rb", "4c", 0.1668, 0.25, 0.5031], ["Rb", "4c", 0.3049, 0.25, 0.7887], ["O", "4c", 0.1747, 0.25, 0.9383], ["Cl", "4c", 0.408, 0.25, 0.1741]], "relaxed_in": "r²SCAN+rVV10", "starting_structure": "a calculated one from the Materials Project"}, "ground_state": {"method": "r²SCAN+rVV10", "program": "our DFT code", "energy_above_hull_meV_per_atom": 0, "magnetic_order": "none"}, "notes_on_the_results": {"notes": ["The remaining notes are on the crystal's structure and ground state.", "Learned potentials relaxed some other structures of this formula and put them higher, and DFT didn't calculate them, so one may still be lower."]}, "run_times": {"this_property": ["Our DFT code, r²SCAN+rVV10 single point with Bader charges (20 atoms, 72 k-points): 16 s on 16 vCPUs (Intel Xeon)."]}}